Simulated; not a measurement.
{"formula": "Zr2(PO4)3", "space_group": "Pbcn", "property": "relaxed structure and formation energy", "method": {"name": "r²SCAN", "program": "dft", "known_error": "On oxides and halides in our tests, it missed measured formation enthalpies by 0.07 eV per atom and volumes by 1% on average. Its competing phases and elements may have used any of our builds. Put on one zero, their energies agreed within 0.13 meV per atom in nine of ten, but about one magnetic run in fifty ended in another state."}, "notes": ["The hull is built from a list of measured and predicted phases of these elements, in the same method. Most of those were relaxed by a learned potential and then loosely by DFT, which in a few left the potential's cell as it was.", "In our tests the cohesive energies of 22 transition metals missed by 0.4 eV per atom on average, and a compound carries its elements' errors in proportion.", "The states at the Fermi level are averaged over about 0.1 eV.", "A label such as P1 counts that element's sites, in the structure's order.", "The formation energy is relative to ω-Zr (lower in r²SCAN than its usual form), black P (measured enthalpies usually start from red P or else from white P, which lies higher) and O₂ molecules.", "r²SCAN can give a metal moments that are too large, or that the real one lacks, and can choose the wrong order."], "caution": "Some of these results are doubtful; see the notes after them.", "structure": {"cell": {"a": 12.614, "b": 8.994, "c": 9.044}, "sites": [["Zr", "8d", 0.1184, 0.25, 0.0331], ["P", "4c", 0, 0.5316, 0.25], ["P", "8d", 0.1434, 0.1116, 0.3914], ["O", "8d", 0.0361, 0.1739, 0.4386], ["O", "8d", 0.0658, 0.3702, 0.8522], ["O", "8d", 0.0751, 0.434, 0.1591], ["O", "8d", 0.1431, 0.0573, 0.9129], ["O", "8d", 0.163, 0.1473, 0.2284], ["O", "8d", 0.2307, 0.1795, 0.4873]], "relaxed_in": "r²SCAN", "before_relaxation": {"source": "a calculated one from the Materials Project", "space_group": "P2_1/c", "cell": {"a": 9.069, "b": 9.116, "c": 15.519, "beta": 125.2}, "sites": [["Zr", "4e", 0.1303, 0.0294, 0.3801], ["Zr", "4e", 0.3681, 0.0366, 0.1187], ["P", "4e", 0.0373, 0.7491, 0.5063], ["P", "4e", 0.2488, 0.1147, 0.8563], ["P", "4e", 0.4693, 0.6041, 0.8577], ["O", "4e", 0.015, 0.6667, 0.0843], ["O", "4e", 0.0579, 0.6433, 0.9375], ["O", "4e", 0.0825, 0.0238, 0.7723], ["O", "4e", 0.1304, 0.1535, 0.0675], ["O", "4e", 0.204, 0.2201, 0.3373], ["O", "4e", 0.2068, 0.6521, 0.5687], ["O", "4e", 0.3024, 0.071, 0.9664], ["O", "4e", 0.3045, 0.5985, 0.8628], ["O", "4e", 0.3612, 0.055, 0.5361], ["O", "4e", 0.4065, 0.0813, 0.8474], ["O", "4e", 0.4381, 0.5007, 0.7702], ["O", "4e", 0.4938, 0.7367, 0.3347]]}}, "values": {"formation_energy_eV_per_atom": -2.802, "energy_above_hull_meV_per_atom": 62, "cohesive_energy_eV_per_atom": 6.07, "band_gap_eV": 0.0, "states_at_fermi_level_per_eV_per_atom": 0.44, "unenhanced_sommerfeld_coefficient_mJ_per_K2_per_mol_of_atoms": 1.03, "density_g_per_cm3": 3.03, "volume_Å3_per_atom": 15.09, "magnetic_order": "ferromagnetic", "kind_of_order_is_decided_in_this_method": false, "net_moment_μB_per_formula_unit": 1.0, "dimensions_of_bonding": 3, "is_polar": false, "nearest_neighbours_Å": {"P–O": 1.52, "Zr–O": 2.05}, "neighbours": {"Zr": "6 O (1 at 2.05, 3 at 2.07 and 2 at 2.08 Å) [ZrO₆ octahedron, angles 86 to 96°]", "P1 and P2": "4 O at 1.52 to 1.53 Å", "O1, O2, O3, O4, O5 and O6": "1 P at 1.52 to 1.53 Å and 1 Zr at 2.05 to 2.08 Å (P–O–Zr 151 to 170°)"}, "lowest_mixture_of_other_formulas": [{"formula": "ZrP2O7", "space_group": "P2_1/c", "share_of_atoms": 0.588, "formation_energy_eV_per_atom": -2.859, "structure_is_by_analogy": true}, {"formula": "Zr2O(PO4)2", "space_group": "Cmce", "share_of_atoms": 0.382, "formation_energy_eV_per_atom": -3.089, "structure_is_from": "the Materials Project"}, {"formula": "O2", "space_group": "C2/m", "share_of_atoms": 0.029, "formation_energy_eV_per_atom": -0.028, "structure_is_from": "the Materials Project"}], "energy_above_that_mixture_meV_per_atom": 62}, "notes_on_the_results": {"notes": ["DFT reaches this structure both by itself and after a learned potential has taken the relaxation's first steps. No distortion of lower symmetry was looked for, except any that an order of spins or orbitals brings, so the crystal may be unstable against one.", "The crystal's relaxation began in space group P2_1/c with 68 atoms in the primitive cell, and ended within 0.03 Å of the higher symmetry of space group Pbcn.", "Through its 6 O, Zr shares corners with 6 P. Through its 4 O, each P shares corners with 4 Zr.", "Another structure of this formula, one from the Materials Project in space group R-3c, lies 1 meV per atom below the crystal, which counts as a tie, and its volume is about 4% larger.", "The magnetic order is undecided, since the lowest states are too close to rank with confidence.", "Its Fermi level lies about 0.2 eV below a gap of about 5.1 eV, with 4 holes between them for every 68 atoms. The crystal's carriers and moments are those of holes in its anions' p bands. A functional without exact exchange spreads such holes too far, and so can a hybrid on the same symmetric structure. A real crystal would probably trap them, on single anions or in bonds between two, and not be a magnetic metal."]}, "run_times": {"relaxation_and_ground_state": ["The learned potential PET-MAD, first guess at the structure, which DFT may not use (68 atoms): 18 s on 4 vCPUs (Intel Xeon).", "r²SCAN single point, 14 runs: from 16 s (68 atoms, 36 k-points, light settings) to 3.5 min (136 atoms, 18 k-points, spin-polarised, light settings) on 16 vCPUs (AMD EPYC), summing to 12 min.", "r²SCAN relaxation, 5 runs (68 atoms): from 50 s (18 k-points, spin-polarised, 6 steps) to 2.8 min (36 k-points, spin-polarised, 12 steps) on 16 vCPUs (AMD EPYC), summing to 7.4 min.", "r²SCAN single point with band energies, 3 runs (68 atoms, 96 k-points, spin-polarised): from 2.4 min (bands at 17 k-points) to 3.4 min (bands at 91 k-points) on 16 vCPUs (AMD EPYC), summing to 8.7 min.", "Together these used 7.5 vCPU-hours."]}}